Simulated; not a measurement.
{"formula": "Na3LiZr2Se6", "space_group": "C2/m", "property": "relaxed structure and formation energy", "method": {"name": "r²SCAN", "program": "dft", "known_error": "On compounds other than oxides and halides in our tests, it missed measured formation enthalpies by 0.06 eV per atom and volumes by 1.6% on average. Its competing phases and elements may have used any of our builds. Put on one zero, their energies agreed within 0.13 meV per atom in nine of ten, but about one magnetic run in fifty ended in another state."}, "notes": ["A learned potential took the relaxation's first steps, and DFT finished it. No distortion of lower symmetry was looked for, except any that an order of spins or orbitals brings, so the crystal may be unstable against one.", "The hull is built from a list of measured and predicted phases of these elements, in the same method. Most of those were relaxed by a learned potential and then loosely by DFT, which in a few left the potential's cell as it was.", "In our tests the cohesive energies of 22 transition metals missed by 0.4 eV per atom on average, and a compound carries its elements' errors in proportion.", "A label such as Na1 counts that element's sites, in the structure's order.", "Our list of phases has no other structure of this formula, so none was compared.", "The gap in r²SCAN is typically 20 to 30% too narrow, by our tests."], "values": {"formation_energy_eV_per_atom": -1.55, "energy_above_hull_meV_per_atom": 0, "cohesive_energy_eV_per_atom": 4.16, "band_gap_eV": 1.54, "gap_is_direct": false, "least_direct_gap_eV": 1.72, "density_g_per_cm3": 4.37, "volume_Å3_per_atom": 23.17, "magnetic_order": "none", "dimensions_of_bonding": 3, "is_polar": false, "nearest_neighbours_Å": {"Zr–Se": 2.7, "Li–Se": 2.82, "Na–Se": 2.91}, "neighbours": {"Na1": "6 Se (2 at 2.91 and 4 at 3.01 Å) [NaSe₆ octahedron, angles 82 to 98°]", "Na2": "6 Se (2 at 2.94, 2 at 2.98 and 2 at 3.01 Å) [NaSe₆ octahedron, angles 81 to 99°]", "Li": "6 Se at 2.82 Å [LiSe₆ octahedron, angles 86 to 94°]", "Zr": "6 Se (4 at 2.70 and 2 at 2.71 Å) [ZrSe₆ octahedron]", "Se1": "2 Zr at 2.71 Å, 1 Li at 2.82 Å and 3 Na (1 at 2.91 and 2 at 2.98 Å)", "Se2": "2 Zr at 2.70 Å, 1 Li at 2.82 Å and 3 Na (1 at 2.94 and 2 at 3.01 Å)"}, "shortest_distances_of_other_pairs_Å": {"Na–Na": 3.85, "Zr–Zr": 3.94, "Li–Zr": 3.94}, "lowest_mixture_of_other_formulas": [{"formula": "Na2ZrSe3", "space_group": "C2/m", "share_of_atoms": 0.75, "formation_energy_eV_per_atom": -1.549, "structure_is_from": "the Materials Project"}, {"formula": "Li2ZrSe3", "space_group": "C2/m", "share_of_atoms": 0.25, "formation_energy_eV_per_atom": -1.541, "structure_is_by_analogy": true}], "energy_above_that_mixture_meV_per_atom": -3}, "structure": {"cell": {"a": 6.844, "b": 11.856, "c": 7.225, "beta": 108.46}, "sites": [["Na", "2a", 0, 0, 0], ["Na", "4g", 0, 0.3378, 0], ["Li", "2d", 0, 0.5, 0.5], ["Zr", "4h", 0, 0.1676, 0.5], ["Se", "4i", 0.2274, 0, 0.7215], ["Se", "8j", 0.2476, 0.3267, 0.7218]], "relaxed_in": "r²SCAN", "before_relaxation": {"source": "a calculated one, made by putting other elements into a structure from the Materials Project or the Crystallography Open Database and relaxing it with the learned potential PET-OMat", "space_group": "C2/m", "cell": {"a": 6.864, "b": 11.894, "c": 7.311, "beta": 108.28}, "sites": [["Na", "2a", 0, 0, 0], ["Na", "4g", 0, 0.337, 0], ["Li", "2d", 0, 0.5, 0.5], ["Zr", "4h", 0, 0.1676, 0.5], ["Se", "4i", 0.2272, 0, 0.7196], ["Se", "8j", 0.2465, 0.3269, 0.7199]]}}, "notes_on_the_results": {"notes": ["Through its 6 Se, each Na shares edges with 6 Na, 2 Li and 4 Zr, and corners with 2 Li and 4 Zr. Through its 6 Se, Li shares edges with 6 Na and 6 Zr, and corners with 6 Na. Through its 6 Se, Zr shares edges with 6 Na, 3 Li and 3 Zr, and corners with 6 Na.", "The formation energy is relative to bcc Na, bcc Li, ω-Zr (lower in r²SCAN than its usual form) and trigonal Se.", "The relaxed crystal is itself among the listed phases, one from Alexandria.", "No moments survive from a start with parallel spins.", "The band gap is indirect, from Γ to the zone-boundary point k = (0, 1, 0). The least direct gap lies at the zone-boundary point k = (0, 1, 0). Here k is in the reciprocal axes of the conventional cell."]}, "run_times": {"relaxation_and_ground_state": ["The learned potential PET-MAD, first guess at the structure, which DFT may not use (12 atoms): 15 s on 4 vCPUs (Intel Xeon).", "r²SCAN single point (12 atoms, 36 k-points, spin-polarised): 9 s on 4 vCPUs (AMD EPYC).", "r²SCAN single point (12 atoms, 180 k-points): 9 s on 16 vCPUs (AMD EPYC).", "r²SCAN relaxation (12 atoms, 36 k-points, 4 steps): 10 s on 4 vCPUs (AMD EPYC).", "r²SCAN single point with band energies (12 atoms, 36 k-points, bands at 64 k-points): 9 s on 16 vCPUs (AMD EPYC).", "r²SCAN single point with band energies (12 atoms, 36 k-points, bands at 10 k-points): 12 s on 4 vCPUs (AMD EPYC).", "Together these used 7.9 vCPU-minutes."]}}